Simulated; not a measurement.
{"film": "amorphous In–Si oxide (In:Si = 14:1)", "defect": "one added H", "series": "Added H atoms in amorphous In–Si oxide (In:Si = 14:1), from site to site", "method": "Plane-wave PAW DFT in our DFT code, at the one k-point (¼, ¼, ¼) and at the film's own fixed lattice. r²SCAN found the structures, with the middle of a smooth cutoff at 330 eV in the searches and then at 540 eV. HSE06, DD-PBE0 and HISS are single points at those structures, at 510 eV. DD-PBE0 has 1/ε∞ = 0.252 of exact exchange, by the film's calculated ε∞, and HISS is a double range-separated hybrid. An even number of electrons was relaxed without spin, and then tested for a lower magnetic state in r²SCAN, but in the hybrids only at saddles with a narrow gap. \"HSE06, relaxed\" is no single point, but has each structure converged again in HSE06. At each charge DFT relaxed starting structures about the site, and for a full shell that stayed there a learned potential proposed more. The lowest form at the site was taken, which needn't be the lowest in the cell. Where hops were searched, it then settled, step by step, into any lower minimum that it reaches with its electrons kept, either over less than 0.2 eV or, if that minimum is no hop away, by a way no higher than its lowest hop. Values are for the settled form unless they say otherwise. H was searched throughout one sphere, of radius 3.5 Å about an O, so its forms lie at different places. At +1 it's a hydroxyl. At −1 it was searched as H⁻ on metal, and separately as a hydroxyl beside two electrons that metals trap within 4.2 Å of the H, and a level takes the lower of those in each method unless it says otherwise. That second search mostly began by drawing two metals together as the O between them made way, or by making room for a lone pair on any Sn, Sb or Ge. It had no learned potential, hops or settling, so how fast its form arises is unknown, and charge 0 wasn't started from it. A formation energy has the Fermi level at the conduction edge, counts O from ½O₂ and H from ½H₂ at rest, and has Kumagai and Oba's correction for a charge's images. A level (q/q′) is the Fermi level at which those charges tie. Levels are counted from the same method's conduction edge in the perfect cell, with its atoms at rest, so a negative one is in the gap and a positive one in the band. That edge is at Γ, from a 2×2×2 mesh. Electrons that spread over more than a quarter of the atoms are the band's, and give no value. Atoms' shares and charges, lengths and harmonic wavenumbers are r²SCAN's. A free energy adds the ideal gas and three modes for each atom that comes or goes, and no other change in the film's vibrations or edges. To see whether the glass itself had relaxed, each full shell's form was undone, with any missing O put back in the best of up to 25 holes. A form one hop away wasn't, and may include such a gain. It's the end of one of the lowest few hops, and others may end lower. A metal counts as bonded to O and to H within 2.65 and 2.45 Å for In and 2.15 and 1.95 Å for Si. A bond to O is broken or made if it passes that by 0.15 Å on both sides. Coordinates are in Å from the O, the vacant site, the H or the middle of two H.", "film's_making": "The film is modelled by 6 cubic and periodic cells of 152 atoms, with no surface and no hydrogen of their own. They're fully oxidised (In at +3, Si at +4), so no cation dopes them, and they have no carriers. A learned potential cooled each from a melt, at 30 K/ps from 1,900 to 700 K, at no pressure. Its cations began mixed at random, and cells so small can't show whether they would separate. 1 more of this film's cells was dropped for beginning to crystallise. r²SCAN relaxed the cells to zero pressure, though a cube keeps a shear stress, mostly of 1 to 2 GPa, and aged them: it put a vacancy (neutral, and +2) or a proton at each O, or a hydride beside each metal atom, relaxed, undid that and relaxed again, and kept forms that were over 0.04 eV lower with no O–O or metal–metal bond. A wider search can still find lower ones. A sputtered or ALD film isn't made so, and its structure may differ.", "known_errors": "A random sample of defects was repeated, across some tens of amorphous oxides of In or Sn with various other cations. At the same structures, 34 r²SCAN levels differed in VASP by 0.03 eV, and 70 formation energies by 0.05 (root mean squares; 2 and 4% of the gap). From each method's conduction edge, 136 levels lay on average 0.53 eV higher in r²SCAN than in the RPA with G₀W₀'s edge, and 0.38 higher in HSE06 (20 and 14% of G₀W₀'s gap). DD-PBE0's and HISS's differed from the RPA's by 2 and 4% of it (root mean squares), though their gaps are 19 and 23% wider. None of those was a one-electron level, or that of a hydroxyl's own search. At 16 sites in ten oxides with other cations than In, Ga and Zn, about 50% more starts were added to r²SCAN's search for a hydroxyl at −1. Fourteen kept their energy within 0.05 eV. One came out 0.09 eV higher, and one 0.74 lower, which lowers its level by about a third of r²SCAN's gap. The following tests are of the same methods in amorphous In–Ga–Zn oxides. At 34 sites r²SCAN's search was repeated with twice the effort and another seed. Of their 60 forms, 49 kept their energy within 0.05 eV. Seven came out lower, by up to 0.4 eV (about 30% of r²SCAN's gap), and four higher, by up to 0.75. Forms in five compositions were relaxed again in cells eight times as large, in r²SCAN at the lower cutoff and with no new search. Some bare vacancies then gave their electrons to the band, and fell by 0.4 to 1.5 eV (30% of r²SCAN's gap or more), so the small cell can hold forms that a film wouldn't. They were all three neutral ones whose filled level lay within 0.3 eV of the conduction edge, three of 13 from there to 0.7, and seven of nine at +1 within 0.6, but none of 13 deeper forms. With electrons kept at the defect, 39 levels moved by 0.05 eV (root mean square; 4% of that gap), and 81 formation energies by 0.06, but 20 others, in which more than five atoms move over 0.5 Å, by 0.18 (15%). Those tests were made before the hydroxyl was searched at −1. With about twice the starts its energy stayed within 0.05 eV at 17 of 24 sites, fell at six, by up to 0.3 eV (about 25% of r²SCAN's gap), and rose at one, by 0.4. A site then also starts from the whole cell's other minima, which lowered about one in eight, by a median of 0.3 eV and up to 1.2. Others may be missed by as much. In cells eight times as large, 20 forms with two electrons trapped beside one H were relaxed again too. Five of the nine whose filled level lay over r²SCAN's conduction edge or within 0.3 eV of it gave them to the band, but none of 11 deeper ones. With their electrons kept, their levels moved by 0.05 eV (root mean square; 3% of r²SCAN's gap). With the hydroxyl, 13 r²SCAN levels differed in VASP by 0.02 eV (2% of the gap), and 11 lay on average 0.57 eV over the RPA's, HSE06's 0.36 over, DD-PBE0's 0.04 under and HISS's 0.06 over (19, 12, 1 and 2% of G₀W₀'s gap). The correction for images puts its whole charge at the H, which by a model of two point charges lowers its level by about 0.02 eV.", "lab_check": "Nothing that this method gives for defects in this film has been checked against measurements. Against six measured amorphous oxides with Sn or Mg, HSE06's gaps were on average 31% too narrow, and HISS's and DD-PBE0's 12 and 15% off (root mean squares). What follows is of the same method in oxides of In, Ga and Zn alone. We found no measured thermodynamic level or formation energy of this defect in an amorphous film, so those and their trends with composition are unchecked. r²SCAN and HSE06 make H a shallow donor in crystalline ZnO, In₂O₃ and β-Ga₂O₃, as H or muonium is observed to be, while DD-PBE0 and HISS put its (+1/−1) level 0.3 eV under β-Ga₂O₃'s conduction edge. In dense amorphous InGaZnO₄ each method makes the lowest H⁺ stabler than the lowest H⁻ up to the conduction edge, in all eight cells, and in HSE06 no neutral atom was stable at any of 58 sites, as measured carriers and muons imply. A hydroxyl beside two trapped electrons, which was searched after that check, is stabler than the cell's lowest H⁺ at the edge in one of them in DD-PBE0 and HISS, and in none in r²SCAN or HSE06. With no bar set, H⁻'s filled level there (at the 50 or so sites where it stood out from the valence band) was on average 27% shallower in HSE06 than a measured state that grows with H but may be OH's, and 3 to 6% deeper in HISS and DD-PBE0. Five of hydrogen's harmonic wavenumbers in crystalline ZnO and In₂O₃ were 5.3% from measured ones in r²SCAN (root mean square, with the stretches' anharmonicity taken out), which just misses our bar of 5%. HSE06's gap of amorphous InGaZnO₄ is 21% under measured ones, and DD-PBE0's and HISS's are 8 to 9% over.", "cell": {"atoms": "In56 Si4 O92", "side_Å": 12.58, "film's_density_g/cm³": 6.66}, "site": "cell 4, site 142, an O that was chosen at random, apart from its cell's others", "cell's_gap_eV": {"r²SCAN": 1.28, "HSE06": 2.23, "DD-PBE0": 2.94, "HISS": 3.17, "HSE06, relaxed": 2.29}, "calculated_static_permittivity_in_the_correction": 15.2, "charges": [{"charge": "+1", "starting_structures": "56, of which 16 went to another place or bonding", "hydrogen_is": "a hydroxyl", "hydrogen": [{"nearest_O_Å": 0.965, "next_O_Å": 2.48, "between_those_O_Å": 2.88, "nearest_O's_metals": "In at 2.18 Å (6 O), In at 2.21 Å (6 O), In at 2.44 Å (6 O)", "Bader_charge_e": 0.56}], "from_the_chosen_site_Å": 2.72, "film's_change": {"furthest_move": "O by 1.00 Å", "move_over_0.5_Å": "1 O", "bonds_broken": "2 In–O", "bonds_made": "1 In–O"}, "atoms_within_3.5_Å_xyz": "H 0.00 0.00 0.00; O -0.83 0.40 -0.28; O 1.71 1.73 -0.51; In -0.18 2.31 -1.10; O -0.70 -2.51 -0.42; In -2.10 -1.10 -1.27; O 0.02 1.28 2.40; In -1.95 0.53 1.88; O 1.68 -1.02 1.98; In 2.36 0.87 1.34; O -1.00 -1.54 2.36; In 0.62 -2.73 1.33; O 2.19 -0.91 -2.16; In 0.79 -2.42 -1.95; O -3.21 -0.56 0.50", "H's_wavenumbers_cm⁻¹": [3754, 788, 623], "formation_energy_eV": {"r²SCAN": -1.15, "HSE06": -1.07, "DD-PBE0": -0.76, "HISS": -0.79, "HSE06, relaxed": -1.04}, "of_which_the_images'_correction_in_r²SCAN_eV": 0.07}, {"charge": "0", "searched_without": "any start from the hydroxyl beside trapped electrons, which with one electron may be a form too, and the lowest", "starting_structures": "2, of which 2 gave electrons to the conduction band", "no_form": "r²SCAN found none here, and the hybrids weren't tried."}, {"charge": "−1", "searched_as": "H⁻ on metal", "starting_structures": "45, of which 4 went to another place or bonding and 15 gave electrons to the conduction band", "hydrogen_is": "H on metal", "hydrogen": [{"nearest_O_Å": 2.408, "its_metals": "In at 1.85 Å (5 O), In at 1.86 Å (5 O)", "Bader_charge_e": -0.46}], "from_the_chosen_site_Å": 2.56, "film's_change": {"furthest_move": "O by 1.83 Å", "move_over_0.5_Å": "3 O", "bonds_broken": "3 In–O", "bonds_made": "5 In–O"}, "atoms_within_3.5_Å_xyz": "H 0.00 0.00 0.00; In 0.94 1.04 -1.20; In -0.78 -0.22 1.67; O -1.99 -1.35 0.20; O 0.99 -1.00 -2.00; O 1.26 0.52 2.19; In -0.90 -1.87 -1.59; O -1.16 1.99 -1.46; O -2.16 1.46 1.09; O 0.99 2.69 0.20; In -2.80 0.60 -0.78; O 0.17 -2.31 2.11; O 2.94 0.96 -0.70; O -2.07 -0.28 -2.61; In -1.12 3.21 0.33; O 0.43 -3.34 -0.69", "H's_wavenumbers_cm⁻¹": [1750, 853, 600], "highest_filled_Kohn–Sham_level_with_over_8%_on_H,_where_near_or_over_the_valence_edge_eV": {"r²SCAN": -0.87, "HSE06": -1.66, "DD-PBE0": -2.36, "HISS": -2.48, "HSE06, relaxed": -1.73}, "formation_energy_eV": {"r²SCAN": 1.86, "HSE06": 1.68, "DD-PBE0": 1.36, "HISS": 1.21, "HSE06, relaxed": 1.6}, "of_which_the_images'_correction_in_r²SCAN_eV": 0.09, "to_add_for_a_free_energy_eV": {"for its H, against 0.05 bar of H₂": {"100 °C": 0.31}}}, {"charge": "−1", "searched_as": "a hydroxyl beside two trapped electrons", "starting_structures": "89, of which 64 gave electrons to the conduction band, 4 trapped their charge elsewhere in the film and 2 went to another place or bonding", "hydrogen_is": "a hydroxyl", "hydrogen": [{"nearest_O_Å": 0.977, "next_O_Å": 1.92, "between_those_O_Å": 2.65, "nearest_O's_metals": "In at 2.23 Å (6 O), In at 2.29 Å (6 O), In at 2.32 Å (6 O)", "Bader_charge_e": 0.56}], "trapped_electrons": {"of_the_highest_filled_level": "In with 3 O has 27% (and gains 0.70 e)"}, "from_the_chosen_site_Å": 1.79, "film's_change": {"furthest_move": "O by 0.92 Å", "move_over_0.5_Å": "1 O and 1 In", "bonds_broken": "3 In–O", "bonds_made": "1 In–O"}, "atoms_within_3.5_Å_xyz": "H 0.00 0.00 0.00; O -0.96 -0.18 -0.03; O 1.34 -0.34 -1.33; O 0.19 1.02 2.00; In -0.72 -1.17 -2.01; In -1.37 1.97 0.74; O 2.13 -0.58 1.28; In 1.34 -2.19 0.08; In -1.27 -0.72 2.17; Si 1.80 0.89 1.90; In 1.83 1.80 -1.14; O -0.24 2.67 -0.85; O -0.09 -2.38 1.64; O -2.20 0.53 -2.35; O 2.35 2.11 0.95; O 0.03 -3.16 -1.32", "H's_wavenumbers_cm⁻¹": [3507, 1004, 748], "trapped_electrons'_Kohn–Sham_level_eV": {"r²SCAN": 0.43, "HSE06": 0.19, "DD-PBE0": -0.4, "HISS": 0.01, "HSE06, relaxed": -0.03}, "formation_energy_eV": {"r²SCAN": 1.54, "HSE06": 1.47, "DD-PBE0": 1.2, "HISS": 1.49, "HSE06, relaxed": 1.4}, "of_which_the_images'_correction_in_r²SCAN_eV": 0.04, "to_add_for_a_free_energy_eV": {"for its H, against 0.05 bar of H₂": {"100 °C": 0.44}}, "relaxed_at_+1,_in_r²SCAN_at_the_lower_cutoff": {"over_the_form_given_at_+1_eV": 0.81, "film's_furthest_atom_from_its_first_place_Å": 0.72}}], "level_(+1/−1)_from_the_conduction_edge_eV": {"r²SCAN": 1.34, "HSE06": 1.27, "DD-PBE0": 0.98, "HISS": 1.0, "HSE06, relaxed": 1.22}, "that_level_with_each_form_at_−1_eV": {"searched as H⁻ on metal": {"r²SCAN": 1.5, "HSE06": 1.37, "DD-PBE0": 1.06, "HISS": 1.0, "HSE06, relaxed": 1.32}, "searched as a hydroxyl beside two trapped electrons": {"r²SCAN": 1.34, "HSE06": 1.27, "DD-PBE0": 0.98, "HISS": 1.14, "HSE06, relaxed": 1.22}}, "stable_charge_at_the_conduction_edge,_before_any_hop": {"r²SCAN": "+1", "HSE06": "+1", "DD-PBE0": "+1", "HISS": "+1", "HSE06, relaxed": "+1"}, "those_methods_agree_on_it": true, "notes": ["At charge +1, the film doesn't go back once the defect is undone, but in r²SCAN stays 0.10 eV over where it began.", "In the first form at −1, the film doesn't go back once the defect is undone, but in r²SCAN stays 0.53 eV over where it began.", "In the second form at −1, in r²SCAN, HSE06, HISS and relaxed HSE06, the highest filled level lies over the conduction edge or within 0.3 eV of it, so in a larger cell the band may take its electrons."], "note_on_the_runs": "A run of rough relaxations has up to four, with the time of all and the steps of the longest.", "run_times": ["rough r²SCAN relaxations of a search, in our DFT code, 58 runs (152 to 153 atoms): 68 to 2,348 s each on 4 vCPUs (AMD EPYC, Intel Xeon).", "relaxations with a learned potential, and not DFT, 2 runs (153 atoms): 6 to 8 s each on one shared H100.", "r²SCAN relaxation and single point, in our DFT code, 6 runs (152 to 153 atoms): 385 to 1,013 s each on 8 vCPUs (Intel Xeon).", "single points in HSE06, DD-PBE0, HISS, with the search for lower states, in our DFT code, 4 runs (152 to 153 atoms): 36 to 63 s each on one H100.", "HSE06 relaxation and single point, in our DFT code, 4 runs (152 to 153 atoms): 22 to 30 s each on one H100.", "r²SCAN force constants by finite differences, in our DFT code, 3 runs (153 atoms): 146 to 387 s each on 8 vCPUs (AMD EPYC).", "the molecule H₂ in each method, in our DFT code (2 atoms): 55 s on one H200.", "single points in r²SCAN, HSE06, DD-PBE0, HISS, with the search for lower states, in our DFT code (152 atoms): 101 s on one H100.", "single points in HSE06, with the search for lower states, in our DFT code (152 atoms): 33 s on one H100."]}